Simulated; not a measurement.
{"formula": "Y2Pt9Ge", "space_group": "P4/mmm", "property": "optical response and colour of a metal", "method": {"name": "r²SCAN", "program": "dft", "known_error": "In our tests on 21 metals, its reflectance near 633 nm missed the measured one by 4 percentage points in the median, but by 19 to 28 in copper, TiN and AuAl₂, and in an earlier test by 38 in VN."}, "notes": ["The spectrum is that of independent particles, without local fields or spin–orbit coupling. The free electrons' damping isn't calculated, but taken as 0.1 eV. The transitions between bands are smeared by 0.1 eV, and their lifetimes, which would smooth peaks and dips, are left out.", "A reflectance is a flat surface's at normal incidence, and the colour is that of its mirror reflection in daylight. They and ε are means over polarisations. The film is free-standing and has that mean ε, and the sunlight is AM1.5G. The sphere is far smaller than the wavelength, and a value for a range is a mean over photon energy.", "The lowest plasmon is taken as the first energy at which ε₁ rises through zero with an ε₂ under 2, or under 5 if that zero is sharp. The strongest peak of energy loss can lie far higher. Over 8 eV ε₁ often grazes zero, so the plasmon can be many eV wide, and another zero could have counted. Its energy hasn't been tested against measurement."], "structure": {"cell": {"a": 4.066, "c": 12.003}, "sites": [["Y", "2g", 0, 0, 0.3297], ["Pt", "1c", 0.5, 0.5, 0], ["Pt", "2e", 0, 0.5, 0.5], ["Pt", "2h", 0.5, 0.5, 0.3255], ["Pt", "4i", 0, 0.5, 0.1537], ["Ge", "1a", 0, 0, 0]], "relaxed_in": "r²SCAN", "starting_structure": "a calculated one from the Alexandria database"}, "values": {"unscreened_plasma_energy_of_free_electrons_eV": 3.28, "least_unscreened_plasma_energy_over_polarisations_eV": 2.79, "polarisation_of_plasmon_and_onset": "across c", "lowest_plasmon_eV": 13.0, "interband_onset_eV": null, "reflectance_percent": {"450 nm": 61, "550 nm": 55, "633 nm": 54, "650 nm": 54}, "permittivity_at_633_nm": {"ε1": 10, "ε2": 27}, "interband_ε2": {"0.5 eV": 48, "0.75 eV": 43, "1 eV": 30, "1.25 eV": 26, "1.5 eV": 26, "2 eV": 27, "3 eV": 19, "5 eV": 9.3}, "colour_CIELAB": {"L*": 79, "a*": 0, "b*": -4, "C*": 4}, "sunlight_absorbed_by_an_opaque_piece_percent": 43, "daylight_through_a_10_nm_film_percent": 15, "width_of_hyperbolic_range_eV": 0.0, "absorption_of_a_small_sphere_in_water_um2_per_um3": {"400 to 700 nm": 9.6, "700 to 1350 nm": 4.1}, "mean_interband_ε2_from_800_to_2500_nm": 34}, "ground_state": {"method": "r²SCAN", "program": "dft", "energy_above_hull_meV_per_atom": 77, "magnetic_order": "none"}, "notes_on_the_results": {"notes": ["The free electrons' plasma energy is 3.28 eV (3.5 across c and 2.8 along c). The plasmon is given for light polarised across c, where the crystal conducts best. That polarisation's ε₁ first rises through zero at 0.84 eV, but with an ε₂ of 31 that is too damped to count as a plasmon. The lowest zero that is sharp, or has little loss, is the plasmon at 13.00 eV.", "For light polarised across c, the ε₂ of the transitions between bands is already over 1 at 0.3 eV, the lowest energy that is looked at, so no onset is given. A clear window, in which it stays under 1 just above the plasmon, is looked for only where the plasmon lies under 5 eV.", "The absorption of a small sphere of it in water has no strong, clear peak between 0.5 and 5 eV, but rises to 55 μm² per μm³ by 5 eV. The sphere's plasmon needs ε₁ near −3.5 and a small ε₂.", "From 0.45 eV to 0.84 eV, ε₁ is negative for one polarisation and positive for another, and that is the widest of several such stretches. But to count as hyperbolic it has to be larger in size than ε₂ in both, and no such range is 0.05 eV wide. Within that stretch it comes nearest at 0.53 eV, where ε is −11 + 49i across c and 13 + 63i along c."]}, "run_times": {"this_property": ["r²SCAN single point with independent-particle optics (12 atoms, 288 k-points, 215 bands, k·p interpolation between the k-points): 5.3 min on 4 vCPUs (Intel Xeon)."]}}